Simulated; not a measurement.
{"formula": "TaCo3B2", "space_group": "P6/mmm", "property": "plasma frequency and Fermi velocity", "method": {"name": "r²SCAN", "program": "The DFT code and BoltzTraP2 26.3.1", "known_error": "In our tests on 28 metals, its plasma frequencies missed the measured ones by 13% in the median and were mostly too high, most of all in the magnets Fe and FeSn, at 1.7 and 2.6 times the measured."}, "notes": ["BoltzTraP2 interpolated the bands from 640 irreducible k-points. The sums over the Fermi surface are at 300 K, without spin–orbit coupling. The plasma frequency is Drude's, unscreened. All electrons are taken to have one mean free path λ, which isn't calculated. Correlations that make electrons heavier are left out.", "The remaining notes are on the crystal's structure and ground state.", "r²SCAN puts the magnetic metals Cr, Fe and Co too low in energy beside many of their compounds, so one that has been made can seem unstable, most of all where that element is among its competing phases."], "values": {"plasma_frequency_eV": 5.11, "rms_fermi_velocity_1e5_m_per_s": 4.57, "resistivity_times_mean_free_path_1e-16_ohm_m2": 9.06, "lowest_plasma_frequency_eV": 3.04, "highest_plasma_frequency_eV": 7.73, "resistivity_times_mean_free_path_along_best_axis_1e-16_ohm_m2": 4.12, "resistivity_times_mean_free_path_along_worst_axis_1e-16_ohm_m2": 22.7}, "structure": {"cell": {"a": 4.765, "c": 2.946}, "sites": [["Ta", "1a", 0, 0, 0], ["Co", "3g", 0.5, 0, 0.5], ["B", "2c", "1/3", "2/3", 0]], "relaxed_in": "r²SCAN", "starting_structure": "a calculated one from the Alexandria database"}, "ground_state": {"method": "r²SCAN", "program": "dft", "energy_above_hull_meV_per_atom": 93, "magnetic_order": "none"}, "notes_on_the_results": {"notes": ["The plasma frequency is 3.04 eV in the ab plane and 7.73 along c, with a root mean square of 5.11. On their own k-mesh, these sums have 0.46 states per eV and atom at the Fermi level.", "The resistivity times λ is 22.7 × 10⁻¹⁶ Ω m² in the ab plane and 4.12 along c, with a harmonic mean of 9.06."]}, "run_times": {"this_property": ["r²SCAN single point with band energies, 4 runs (6 atoms, 832 k-points): from 6 s (bands at 126 k-points) to 26 s (bands at 320 k-points) on 4 vCPUs (Intel Xeon), summing to 47 s.", "r²SCAN single point with band energies (6 atoms, 832 k-points, bands at 640 k-points): 7 s on 16 vCPUs (Intel Xeon).", "BoltzTraP2, band interpolation and Boltzmann transport, 3 runs (6 atoms, 5 bands): from 5 s (126 irreducible k-points) to 7 s (640 irreducible k-points) on 4 vCPUs (AMD EPYC), summing to 18 s.", "Together these used 6.2 vCPU-minutes."]}}